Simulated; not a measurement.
{"fragment": "N", "formula": "N", "covered_by": "CH2CHCH2*, 3 in the cell, or 2.7 a nm²", "face": "Mo(110)", "about": "Part of a network of reactions for the thermal atomic layer deposition of Mo on itself. The slab was cut from the crystal at rev-vdW-DF2's lattice (a = 3.149 Å), and is 6.7 Å thick, with its lowest 50% of atoms held. In rev-vdW-DF2's tests of this slab with Cl, CO and an adatom, a finer k-mesh than the energies' moved an energy of adsorption by up to 0.03 eV (1.5%), a wider cell (where the site was the same) by 0.02 eV (0.8%), and more held layers by 0.02 eV (0.9%), where the percentages are of those energies' mean size. ", "method": "Plane-wave PAW DFT in our DFT code. rev-vdW-DF2 made the structures and vibrations, from starts that learned potentials proposed, and r²SCAN+rVV10, optB88-vdW and RPBE are single points on those structures. optB88-vdW is close kin to rev-vdW-DF2, so their agreement shows little. RPBE has no dispersion, so it binds large fragments too weakly, to the slab and to each other. A star marks what is adsorbed. Energies are electronic, with no zero-point energy unless they say so. PET-MAD ran with D3 dispersion. The slab is Mo64, with its lowest 32 atoms held, in a cell of 1.12 nm² by 22.5 Å, with a dipole correction. Its k-mesh is 2×2 shifted for structures and 3×3 for energies, which are extrapolated from a Gaussian smearing of 0.2 eV. Each energy had a search for lower electronic states. rev-vdW-DF2's also tested for a magnet, and the other methods have spin only where it found one. In a bond or a structure the slab's atoms are marked (s) and the layer's (l), and z is from the slab's highest atom under the layer alone. Atoms count as bonded within 1.22 times the sum of their covalent radii plus 0.1 Å, and hollows of different stacking aren't told apart. Wavenumbers are with the slab held still, so by the reduced mass the stretch of a bond to one of its atoms is too low, by up to about half where that atom is much the lighter. The layer is held still too, so the stretch of a heavy atom's bond to one of its light atoms can be several times too low. The layer's copies are spectators, and whatever the equation names is added to them. Every structure has that same count, which stay whole on the slab but are arranged anew, and its energy is taken against the layer alone, as its own search arranged it, which needn't be the lowest way. What is added can squeeze the spectators into the rest of a small cell, which can cost more than on a wide face at this coverage. Only a metal atom that is added, bare or in a complex, may bond to spectators, and not if one of its ligands is their like. Any other bond to one counts as another species, and so as another step. Whether such a layer would form, or last at a process's temperature, isn't tested here.", "the_layer_alone_in_rev-vdW-DF2": {"copies_by_their_bonds": {"C to 1 Mo; C to 2 Mo; C to 3 Mo; H to 1 Mo (×2)": 2, "C to 1 Mo; C to 3 Mo (×2); H to 1 Mo (×2)": 1}}, "known_errors": ["Against 9 binding energies of H, O and small molecules on Ru, Rh and Ir, derived from measurements, the mean absolute error was 0.33 eV (29% of the mean size) in rev-vdW-DF2, 0.49 (43%) in r²SCAN+rVV10, 0.33 (29%) in optB88-vdW and 0.29 (25%) in RPBE. In rev-vdW-DF2, all of them were too strong. RPBE's error is mostly that of NH₃ and two alkanes, which it binds too weakly or not at all. In rev-vdW-DF2, 7 differences between them of over 0.2 eV (0.61 on average) were 25% off, and 100% had the right sign. So rev-vdW-DF2 missed our pass mark (0.2 eV and 25%, with differences under 50% off and 85% right in sign). Trends between faces are barely tested. No measured case had a halogen, a precursor or a large ligand, or was on Mo or a compound.", "That check is of clean faces. Among spectators only two values were checked, water's binding among O on Ru and CO's barrier to burning among O on Rh (with 0.44 of a layer, against the measured 0.5), and the mean absolute error was 0.18 eV (20% of the mean size) in rev-vdW-DF2, 0.33 (37%) in r²SCAN+rVV10, 0.18 (21%) in optB88-vdW and 0.27 (30%) in RPBE. These are too few for a pass.", "A lower arrangement may exist. A fragment that is no step's reactant has seldom had such a start.", "Of 161 random states and tops on covered faces, a search twice as long from another seed found one lower by over 0.1 eV for 29 (18%), by 1.12 eV at most, and only a higher one for 25. It found one for 1 of the 2 that had none.", "In 14 random cases with no spin in the narrower cells, VASP's r²SCAN+rVV10 gave the saddles' heights over their two ends within 0.008 eV of this program's on average (1.0% of their mean size), and 0.04 eV at worst."], "search": "The learned potential PET-MAD relaxed 72 starts, and then 32 changes to the lowest. Some were set aside, as a spectator broke up (3 starts). Another learned potential relaxed the lowest again. DFT relaxed 5 of the proposed structures.", "reaction": "NH3(g) → N* + 1.5 H2(g)", "its_energy_eV": {"covered": {"rev-vdW-DF2": -0.97, "r²SCAN+rVV10": -0.98, "optB88-vdW": -1.05, "RPBE": -0.59, "range": "0.46 eV, 51% of their mean size (0.08 eV without RPBE)", "signs": "agree"}, "clean": {"rev-vdW-DF2": -0.95, "r²SCAN+rVV10": -0.95, "optB88-vdW": -1.01, "RPBE": -0.59}}, "rise_from_the_clean_face_eV": {"rev-vdW-DF2": -0.03, "r²SCAN+rVV10": -0.03, "optB88-vdW": -0.04, "RPBE": 0.0, "range": "0.04 eV, of values near zero (0.01 eV without RPBE)", "signs": "too near zero to tell"}, "in_rev-vdW-DF2": {"bonded": "N to 3 Mo", "bonded_on_the_clean_face": "N to 3 Mo", "bonds_to_the_slab_Å": {"N1–Mo(s)": [1.96, 1.98, 2.09]}, "bader_charge_e": -1.24, "work_function_eV": {"the_layer_alone": 3.64, "with_it": 3.69}, "wavenumbers_cm-1": "261 440 551", "to_the_nearest_spectators_Å": ["N1–H(l) 2.98", "N1–H(l) 3.09", "N1–H(l) 3.48"], "structure_Å": "N1 0.00 0.00 1.07; Mo(s) 0.37 1.58 -0.02; Mo(s) 1.41 -1.01 -0.10; Mo(s) -1.34 -0.92 -0.06; H(l) -1.77 -2.03 2.34; H(l) 0.79 2.70 2.34; H(l) -3.12 1.02 2.24"}, "run_times": ["a search for a fragment's layers with the learned potential PET-MAD (128 atoms): 2,305 s on 16 vCPUs (AMD EPYC).", "anneals by molecular dynamics, and relaxations with a learned potential, and not DFT (88 atoms): 115 s on one shared H100.", "relaxations with a learned potential, and not DFT, 2 runs (88 to 89 atoms): 1 to 2 s each on one shared H100.", "rev-vdW-DF2 relaxation of a slab in our DFT code, 9 runs (88 to 89 atoms): 65 to 117 s each on 16 vCPUs (AMD EPYC).", "rev-vdW-DF2 single point on a slab in our DFT code, with a search for lower electronic states, 4 runs (88 to 89 atoms): 32 to 998 s each on 16 vCPUs (AMD EPYC, Intel Xeon).", "a search for a fragment's poses with the learned potential PET-MAD (65 atoms): 31 s on 16 vCPUs (AMD EPYC).", "a search for a fragment's poses among spectators with the learned potential PET-MAD (89 atoms): 273 s on 16 vCPUs (AMD EPYC).", "r²SCAN+rVV10 single point on a slab in our DFT code, with a search for lower electronic states, 2 runs (88 to 89 atoms): 117 to 168 s each on 16 vCPUs (AMD EPYC).", "optB88-vdW single point on a slab in our DFT code, with a search for lower electronic states, 2 runs (88 to 89 atoms): 44 to 51 s each on 16 vCPUs (AMD EPYC).", "RPBE single point on a slab in our DFT code, with a search for lower electronic states, 2 runs (88 to 89 atoms): 41 to 58 s each on 16 vCPUs (AMD EPYC, Intel Xeon).", "rev-vdW-DF2 force constants of an adsorbate by finite differences in our DFT code (89 atoms): 251 s on 16 vCPUs (Intel Xeon)."]}